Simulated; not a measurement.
{"formula": "La2Pd2SiP", "space_group": "P-6m2", "property": "plasma frequency and Fermi velocity", "method": {"name": "r²SCAN", "program": "The DFT code and BoltzTraP2 26.3.1", "known_error": "In our tests on 28 metals, its plasma frequencies missed the measured ones by 13% in the median and were mostly too high, most of all in the magnets Fe and FeSn, at 1.7 and 2.6 times the measured."}, "notes": ["BoltzTraP2 interpolated the bands from 312 irreducible k-points. The sums over the Fermi surface are at 300 K, without spin–orbit coupling. The plasma frequency is Drude's, unscreened. All electrons are taken to have one mean free path λ, which isn't calculated. Correlations that make electrons heavier are left out."], "values": {"plasma_frequency_eV": 3.13, "rms_fermi_velocity_1e5_m_per_s": 4.78, "resistivity_times_mean_free_path_1e-16_ohm_m2": 27.3, "lowest_plasma_frequency_eV": 0.86, "highest_plasma_frequency_eV": 3.79, "resistivity_times_mean_free_path_along_best_axis_1e-16_ohm_m2": 19.1, "resistivity_times_mean_free_path_along_worst_axis_1e-16_ohm_m2": 185}, "structure": {"cell": {"a": 4.261, "c": 8.343}, "sites": [["La", "2g", 0, 0, 0.2449], ["Pd", "1c", "1/3", "2/3", 0], ["Pd", "1f", "2/3", "1/3", 0.5], ["Si", "1d", "1/3", "2/3", 0.5], ["P", "1e", "2/3", "1/3", 0]], "relaxed_in": "r²SCAN", "starting_structure": "a calculated one from the Open Quantum Materials Database"}, "ground_state": {"method": "r²SCAN", "program": "dft", "energy_above_hull_meV_per_atom": 35, "magnetic_order": "none"}, "notes_on_the_results": {"notes": ["The plasma frequency is 3.79 eV in the ab plane and 0.86 along c, with a root mean square of 3.13. On their own k-mesh, these sums have 0.36 states per eV and atom at the Fermi level.", "The resistivity times λ is 19.1 × 10⁻¹⁶ Ω m² in the ab plane and 185 along c, with a harmonic mean of 27.3."]}, "run_times": {"this_property": ["r²SCAN single point with band energies, 2 runs (6 atoms, 405 k-points): 15 s (bands at 64 k-points) and 18 s (bands at 150 k-points) on 4 vCPUs (AMD EPYC).", "r²SCAN single point with band energies, 3 runs (6 atoms, 405 k-points): from 9 s (bands at 312 k-points) to 14 s (bands at 320 k-points) on 16 vCPUs (AMD EPYC), summing to 36 s.", "BoltzTraP2, band interpolation and Boltzmann transport, 3 runs (6 atoms, 5 bands): from 5 s (64 irreducible k-points) to 6 s (150 irreducible k-points) on 4 vCPUs (Intel Xeon), summing to 16 s.", "Together these used 13 vCPU-minutes."]}}